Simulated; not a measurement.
{"formula": "ZrNi5", "space_group": "F-43m", "property": "the elastic constants, and the bulk, shear and Young's moduli, in a hybrid", "method": {"name": "small strains in a hybrid, starting from the crystal as relaxed in r²SCANh", "program": "dft", "run_in": "r²SCANh", "in_general": "The crystal is strained slightly along each independent direction, in the hybrid that relaxed it and its own magnetic order. Each cell's atoms are relaxed on a coarse k-mesh, and r²SCAN's change of stress on a fine one corrects for that, except in a magnetic or correlated insulator, or where a strain nearly closes r²SCAN's gap. The moduli are Hill's means at 0 K. The DFT code relaxes the crystal and each strained cell's atoms, and gives the stresses. Our own scripts combine them and fit the constants.", "caveats": ["Those differ slightly, which adds to the error of any difference between the runs, and can by itself fail a check."]}, "caution": "Some of these results are doubtful; see the notes after them.", "values": {"bulk_modulus_in_GPa": 191, "shear_modulus_in_GPa": 102, "Young's_modulus_in_GPa": 261}, "structure": {"cell": {"a": 6.651}, "sites": [["Zr", "4a", 0, 0, 0], ["Ni", "4c", 0.25, 0.25, 0.25], ["Ni", "16e", 0.6228, 0.6228, 0.6228]], "relaxed_in": "r²SCANh", "starting_structure": "a calculated one from the Materials Project"}, "notes_on_the_results": {"notes": ["The DFT code strained the relaxed crystal in r²SCANh. Its largest moment is 0.97 μB. Its stresses are corrected for a coarse k-mesh by runs of r²SCAN. r²SCAN has next to no gap there, so that correction is rough. With unscreened exchange a metal's shear constants may be further off. HSE06 is poor for d metals. In a magnetic alloy or element, r²SCANh has several states of the d orbitals, and one of lower symmetry may lie below this one. In our tests in HSE06 one did in four of eight such metals, by 0.04 to 0.21 eV per atom.", "Elastic constants in GPa (atoms relaxed under strains of about 2%): C₁₁ = 312, C₁₂ = 130, C₄₄ = 111.", "A polycrystal, by Hill's mean: bulk modulus 191 GPa, shear modulus 102 GPa, Young's modulus 261 GPa, Poisson's ratio 0.27.", "With 216 k-points on the coarse mesh in place of 125, the bulk and shear moduli are 192 and 102 GPa, and single strains' stiffnesses move by up to 3%.", "Held at the hybrid's lattice and not its own, and with its atoms relaxed, r²SCAN gives a bulk modulus of 195 GPa and a shear modulus of 97.2 GPa."], "on_the_method": {"caveats": ["The DFT code strained the relaxed crystal in r²SCANh. Its largest moment is 0.97 μB. Its stresses are corrected for a coarse k-mesh by runs of r²SCAN.", "With 216 k-points on the coarse mesh in place of 125, the bulk and shear moduli are 192 and 102 GPa, and single strains' stiffnesses move by up to 3%.", "r²SCAN has next to no gap there, so that correction is rough. With unscreened exchange a metal's shear constants may be further off. HSE06 is poor for d metals. In a magnetic alloy or element, r²SCANh has several states of the d orbitals, and one of lower symmetry may lie below this one. In our tests in HSE06 one did in four of eight such metals, by 0.04 to 0.21 eV per atom."]}}, "run_times": {"this_calculation": ["r²SCAN relaxation in a fixed cell for the elastic constants, 6 runs (6 atoms, 15×15×15 k-mesh, spin-polarised): from 48 s (3 steps) to 6.7 min (4 steps) on 16 vCPUs, summing to 23 min.", "r²SCANh relaxation in a fixed cell for the elastic constants, 3 runs (6 atoms, 5×5×5 k-mesh, spin-polarised): from 69 s (3 steps) to 6.4 min (4 steps) on 16 vCPUs, summing to 12 min.", "r²SCAN single point for the elastic constants, 10 runs (6 atoms, spin-polarised): from 7 s (5×5×5 k-mesh) to 18 s (6×6×6 k-mesh) on 4 vCPUs (Intel Xeon), summing to 2.3 min.", "r²SCAN single point for the elastic constants, 2 runs (6 atoms, 15×15×15 k-mesh, spin-polarised): 70 to 93 s each on 4 vCPUs (Intel Xeon).", "r²SCAN single point for the elastic constants, 4 runs (6 atoms, 15×15×15 k-mesh, spin-polarised): 76 s to 3.0 min each on 16 vCPUs, summing to 9.0 min.", "r²SCANh single point for the elastic constants, 2 runs (6 atoms, 6×6×6 k-mesh, spin-polarised): 1.7 to 3.1 min each on 16 vCPUs.", "Together these used 13 vCPU-hours."]}}